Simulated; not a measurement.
{"formula": "CuInZrTe3", "space_group": "P2_1/m", "property": "effective masses", "method": {"name": "r²SCAN+rVV10 without spin–orbit coupling or phonons, as the bare bands' conductivity masses, averaged over each edge's carriers at 300 K", "program": "The DFT code and BoltzTraP2 26.3.1", "known_error": "Our tests don't cover masses that fail their checks, or that are from a gap under 0.1 eV."}, "notes": ["The remaining notes are on the crystal's structure and ground state.", "r²SCAN+rVV10 puts Cu's and Ag's filled d levels too high, so such a compound's gap is typically 0.6 to 1.1 eV too narrow, and can close."], "caution": "Some of these results are doubtful; see the notes after them.", "structure": {"cell": {"a": 8.471, "b": 4.063, "c": 10.505, "beta": 110.49}, "sites": [["Cu", "2e", 0.0816, 0.25, 0.1032], ["In", "2e", 0.282, 0.25, 0.7973], ["Zr", "2e", 0.7093, 0.25, 0.6736], ["Te", "2e", 0.058, 0.25, 0.3442], ["Te", "2e", 0.5582, 0.25, 0.3698], ["Te", "2e", 0.7541, 0.25, 0.9518]], "relaxed_in": "r²SCAN+rVV10", "starting_structure": "a calculated one from the Alexandria database"}, "values": {"electron_mass_mₑ": null, "hole_mass_mₑ": null}, "ground_state": {"method": "r²SCAN+rVV10", "program": "dft", "energy_above_hull_meV_per_atom": 67, "magnetic_order": "none"}, "notes_on_the_results": {"notes": ["Carrier masses, by BoltzTraP2 on the DFT code's bands in r²SCAN+rVV10 without spin–orbit coupling, whose gap is 0.06 eV. They are averaged over the carriers in all of a band edge's valleys at 300 K, with one relaxation time. Below, k is in the reciprocal axes of the conventional cell. The figures in these notes are only a guide, and aren't given as values.", "Electrons, whose edge lies at a point near k = (0.17, 0, 0.12): 0.31 mₑ along b, 0.65 at 12° from [10−1] and 1.14 at 2° from [101], with a harmonic mean of 0.53. Their density-of-states mass, with all bands and valleys, is 0.86 mₑ. At the edge's own wavevector, the next band lies 0.25 eV higher. Among the states within 0.1 eV of the edge, that vertical distance falls to about 0.09 eV.", "Holes, whose edge lies at a point near k = (0.35, 0.04, −0.37): 0.61 mₑ along b, 0.62 at 4° from c and 0.78 at 4° from the normal to the bc plane, with a harmonic mean of 0.66. Their density-of-states mass, with all bands and valleys, is 1.35 mₑ. At the edge's own wavevector, the next band lies 0.38 eV lower. Among the states within 0.1 eV of the edge, that vertical distance falls to about 0.16 eV.", "With a gap under 0.1 eV the masses are unsure, since a slight error in the levels could close it, or change a light mass greatly.", "The remaining notes are on the crystal's structure and ground state.", "Spin–orbit coupling takes the ground state's density of states at the Fermi level from 0.00 to 0.03 per eV per atom."]}, "run_times": {"this_property": ["r²SCAN+rVV10 single point with band energies, 6 runs (12 atoms, 70 k-points): from 13 s (bands at 52 k-points) to 34 s (bands at 320 k-points) on 16 vCPUs (AMD EPYC), summing to 2.8 min.", "r²SCAN+rVV10 single point with band energies (12 atoms, 70 k-points, bands at 2 k-points): 18 s on 4 vCPUs (AMD EPYC).", "BoltzTraP2, band interpolation and Boltzmann transport (12 atoms, 4 bands, 792 irreducible k-points): 23 s on 4 vCPUs (Intel Xeon).", "Together these used 48 vCPU-minutes."]}}